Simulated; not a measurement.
{"formula": "Zr2NbIr9", "space_group": "P4/mmm", "property": "optical response and colour of a metal", "method": {"name": "r²SCAN", "program": "dft", "known_error": "In our tests on 21 metals, its reflectance near 633 nm missed the measured one by 4 percentage points in the median, but by 19 to 28 in copper, TiN and AuAl₂, and in an earlier test by 38 in VN."}, "notes": ["The spectrum is that of independent particles, without local fields or spin–orbit coupling. The free electrons' damping isn't calculated, but taken as 0.1 eV. The transitions between bands are smeared by 0.1 eV, and their lifetimes, which would smooth peaks and dips, are left out.", "A reflectance is a flat surface's at normal incidence, and the colour is that of its mirror reflection in daylight. They and ε are means over polarisations. The film is free-standing and has that mean ε, and the sunlight is AM1.5G. The sphere is far smaller than the wavelength, and a value for a range is a mean over photon energy. The dip is the lowest clear local minimum from 390 to 750 nm, and its place is only rough.", "The lowest plasmon is taken as the first energy at which ε₁ rises through zero with an ε₂ under 2, or under 5 if that zero is sharp. The strongest peak of energy loss can lie far higher. Over 8 eV ε₁ often grazes zero, so the plasmon can be many eV wide, and another zero could have counted. Its energy hasn't been tested against measurement."], "values": {"unscreened_plasma_energy_of_free_electrons_eV": 5.61, "least_unscreened_plasma_energy_over_polarisations_eV": 5.39, "polarisation_of_plasmon_and_onset": "none, as they are those of the mean ε", "lowest_plasmon_eV": 13.64, "interband_onset_eV": null, "reflectance_percent": {"450 nm": 60, "550 nm": 54, "633 nm": 50, "650 nm": 50}, "permittivity_at_633_nm": {"ε1": 13, "ε2": 22}, "dip_in_reflectance": {"wavelength_nm": 700, "reflectance_percent": 49}, "interband_ε2": {"0.5 eV": 43, "0.75 eV": 28, "1 eV": 31, "1.25 eV": 43, "1.5 eV": 25, "2 eV": 22, "3 eV": 27, "5 eV": 13}, "colour_CIELAB": {"L*": 78, "a*": -2, "b*": -6, "C*": 6}, "sunlight_absorbed_by_an_opaque_piece_percent": 40, "daylight_through_a_10_nm_film_percent": 15, "width_of_hyperbolic_range_eV": 0.0, "absorption_of_a_small_sphere_in_water_um2_per_um3": {"400 to 700 nm": 7.4, "700 to 1350 nm": 4.7}, "mean_interband_ε2_from_800_to_2500_nm": 34}, "structure": {"cell": {"a": 3.935, "c": 11.817}, "sites": [["Zr", "2g", 0, 0, 0.3334], ["Nb", "1a", 0, 0, 0], ["Ir", "1c", 0.5, 0.5, 0], ["Ir", "2e", 0, 0.5, 0.5], ["Ir", "2h", 0.5, 0.5, 0.3313], ["Ir", "4i", 0, 0.5, 0.1612]], "relaxed_in": "r²SCAN", "starting_structure": "a calculated one from the Alexandria database"}, "ground_state": {"method": "r²SCAN", "program": "dft", "energy_above_hull_meV_per_atom": 0, "magnetic_order": "none"}, "notes_on_the_results": {"notes": ["The free electrons' plasma energy is 5.61 eV (5.7 across c and 5.4 along c). The mean ε₁ first rises through zero at 0.94 eV, but with an ε₂ of 31 that is too damped to count as a plasmon. The lowest zero that is sharp, or has little loss, is the plasmon at 13.64 eV.", "Up to 8 eV, the mean ε₂ of the transitions between bands has local peaks of 46 at 1.2 eV and 35 at 2.6 eV. It is already over 1 at 0.3 eV, the lowest energy that is looked at, so no onset is given. A clear window, in which it stays under 1 just above the plasmon, is looked for only where the plasmon lies under 5 eV.", "Between 0.5 and 5 eV, a small sphere of it in water absorbs with its most prominent peak at 1.64 eV, where its cross-section for each volume is 8.1 μm² per μm³ and ε is 1.4 + 20i for the polarisation that absorbs most. By 5 eV that cross-section has risen further, to 35. The sphere's plasmon needs ε₁ near −3.5 and a small ε₂.", "From 3.45 eV to 3.58 eV, ε₁ is negative for one polarisation and positive for another. But to count as hyperbolic it has to be larger in size than ε₂ in both, and no such range is 0.05 eV wide. Within that stretch it comes nearest at 3.53 eV, where ε is 1.8 + 31i across c and −1.5 + 30i along c."]}, "run_times": {"this_property": ["r²SCAN single point with independent-particle optics (12 atoms, 324 k-points, 162-point k-mesh for the optics, 213 bands, k·p interpolation between the k-points): 3.2 min on 4 vCPUs (AMD EPYC)."]}}